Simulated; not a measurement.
{"formula": "PrAlSi2", "space_group": "P-3m1", "property": "optical response and colour of a metal", "method": {"name": "r²SCAN", "program": "our DFT code", "known_error": "In our tests on 21 metals, its reflectance near 633 nm missed the measured one by 4 percentage points in the median, but by 19 to 28 in copper, TiN and AuAl₂, and in an earlier test by 38 in VN."}, "notes": ["The spectrum is that of independent particles, without local fields or spin–orbit coupling. The free electrons' damping isn't calculated, but taken as 0.1 eV. The transitions between bands are smeared by 0.1 eV, and their lifetimes, which would smooth peaks and dips, are left out.", "A reflectance is a flat surface's at normal incidence, and the colour is that of its mirror reflection in daylight. They and ε are means over polarisations. The film is free-standing and has that mean ε, and the sunlight is AM1.5G. The sphere is far smaller than the wavelength, and a value for a range is a mean over photon energy. The dip is the lowest clear local minimum from 390 to 750 nm, and its place is only rough.", "The 4f electrons of Pr are held in the core, so every transition from or to them is missing.", "The lowest plasmon is taken as the first energy at which ε₁ rises through zero with an ε₂ under 2, or under 5 if that zero is sharp. The strongest peak of energy loss can lie far higher. Over 8 eV ε₁ often grazes zero, so the plasmon can be many eV wide, and another zero could have counted. Its energy hasn't been tested against measurement.", "The remaining notes are on the crystal's structure and ground state.", "Pr is calculated as trivalent, with its 4f electrons held in the core, so their moment and levels are left out. Its PAW file is pslibrary's, regenerated with an added f projector that was set by agreement with VASP."], "structure": {"cell": {"a": 4.167, "c": 11.266}, "sites": [["Pr", "2c", 0, 0, 0.1814], ["Al", "2d", "1/3", "2/3", 0.4171], ["Si", "2d", "1/3", "2/3", 0.0051], ["Si", "2d", "1/3", "2/3", 0.6431]], "relaxed_in": "r²SCAN", "starting_structure": "a calculated one from the Materials Project"}, "values": {"unscreened_plasma_energy_of_free_electrons_eV": 3.83, "least_unscreened_plasma_energy_over_polarisations_eV": 1.87, "polarisation_of_plasmon_and_onset": "across c", "lowest_plasmon_eV": 14.92, "interband_onset_eV": null, "reflectance_percent": {"450 nm": 48, "550 nm": 50, "633 nm": 52, "650 nm": 52}, "permittivity_at_633_nm": {"ε1": 5.1, "ε2": 24}, "dip_in_reflectance": {"wavelength_nm": 410, "reflectance_percent": 46}, "interband_ε2": {"0.5 eV": 53, "0.75 eV": 20, "1 eV": 15, "1.25 eV": 18, "1.5 eV": 17, "2 eV": 23, "3 eV": 16, "5 eV": 11}, "colour_CIELAB": {"L*": 76, "a*": 1, "b*": 2, "C*": 3}, "sunlight_absorbed_by_an_opaque_piece_percent": 46, "daylight_through_a_10_nm_film_percent": 23, "width_of_hyperbolic_range_eV": 0.46, "absorption_of_a_small_sphere_in_water_um2_per_um3": {"400 to 700 nm": 13, "700 to 1350 nm": 5.9}, "mean_interband_ε2_from_800_to_2500_nm": 21}, "ground_state": {"method": "r²SCAN", "program": "our DFT code", "energy_above_hull_meV_per_atom": 27, "magnetic_order_without_4f_moments": "none"}, "notes_on_the_results": {"notes": ["The free electrons' plasma energy is 3.83 eV (4.5 across c and 1.9 along c). The plasmon is given for light polarised across c, where the crystal conducts best. That polarisation's ε₁ first rises through zero at 1.45 eV, but with an ε₂ of 15 that is too damped to count as a plasmon. The lowest zero that is sharp, or has little loss, is the plasmon at 14.92 eV.", "Up to 8 eV, the mean ε₂ of the transitions between bands has local peaks of 24 at 1.9 eV and 21 at 3.4 eV. For light polarised across c, the ε₂ of the transitions between bands is already over 1 at 0.3 eV, the lowest energy that is looked at, so no onset is given. A clear window, in which it stays under 1 just above the plasmon, is looked for only where the plasmon lies under 5 eV.", "At 633 nm, by axis, ε is 3.5 + 16i across c and 8.3 + 39i along c. Depending on the polarisation, it reflects 47% across c and 61% along c, a contrast of 15 points by the unrounded values.", "The absorption of a small sphere of it in water has no strong, clear peak between 0.5 and 5 eV, but rises to 45 μm² per μm³ by 5 eV. The sphere's plasmon needs ε₁ near −3.5 and a small ε₂.", "From 0.51 eV to 0.97 eV the crystal is hyperbolic: ε₁ is negative for one polarisation and positive for another, and in both larger in size than ε₂. The loss matters least at 0.76 eV, where ε is −44 + 29i across c and 25 + 11i along c. Its lower end is set by the positive ε₁, and just beyond it ε is 15 + 15i along c. Its upper end is set by the negative ε₁, and just beyond it ε is −17 + 18i across c."]}, "run_times": {"this_property": ["Our DFT code, r²SCAN single point with independent-particle optics (8 atoms, 432 k-points, 59 empty bands): 13 min on 4 vCPUs (AMD EPYC)."]}}